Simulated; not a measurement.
{"formula": "BaMo(BO3)2", "space_group": "P-1", "property": "a calculation that gave no result", "of": {"calculation": "magnetocrystalline anisotropy", "settings": {"functional": "r2SCAN", "self-consistent": false}}, "method": {"name": "magnetocrystalline anisotropy, for the crystal as relaxed in r²SCAN+U (U = 2.7 eV on Mo)", "program": "dft"}, "notes": ["The remaining notes are on the crystal's structure and ground state.", "The gap in r²SCAN+U may be too narrow, but a U on Mo or W can also open a gap in a crystal that is really a metal.", "r²SCAN+U can choose the wrong magnetic order, or give one to a crystal that really has none.", "With a U, an order of the d orbitals can distort a crystal far more than it really does."], "structure": {"cell": {"a": 5.026, "b": 5.113, "c": 6.322, "alpha": 91.62, "beta": 111.6, "gamma": 119.34}, "sites": [["Ba", "1a", 0, 0, 0], ["Mo", "1g", 0, 0.5, 0.5], ["B", "2i", 0.462, 0.2264, 0.6999], ["O", "2i", 0.2284, 0.5505, 0.2912], ["O", "2i", 0.2457, 0.3155, 0.7012], ["O", "2i", 0.3977, 0.9395, 0.7209]], "relaxed_in": "r²SCAN+U (U = 2.7 eV on Mo)", "starting_structure": "a calculated one from the Alexandria database"}, "ground_state": {"method": "r²SCAN+U", "program": "dft", "energy_above_hull_meV_per_atom": 29, "magnetic_order": "antiferromagnetic"}, "notes_on_the_results": {"notes": ["The anisotropy is not settled, since second variation couldn't be solved, and self-consistent runs alone aren't made for an order of so low a symmetry. The finest k-mesh has 80 points, with a smearing of 0.05 eV.", "The remaining notes are on the crystal's structure and ground state.", "The crystal's relaxation began in space group R-3 with 10 atoms in the primitive cell, and didn't keep that symmetry."]}, "run_times": {"this_calculation": ["r²SCAN single point with force-theorem magnetic anisotropy, stopped by an error (20 atoms, 48 k-points, spin-polarised): 32 s on 16 vCPUs (AMD EPYC).", "r²SCAN single point, 2 runs (20 atoms, spin-polarised): 17 s (80 k-points) and 18 s (48 k-points) on 16 vCPUs (AMD EPYC).", "pymatgen, Ewald sums of magnetic dipoles: 2 s on 4 vCPUs (AMD EPYC).", "Together these used 18 vCPU-minutes."]}}